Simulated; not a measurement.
{"formula": "Rb3CeF6", "space_group": "Fm-3m", "property": "dielectric response", "method": {"name": "r²SCAN+U (U = 1 eV on Ce) finite displacements for the vibrations and the Born charges, by forces and Berry phases, and PBEsol+U (U = 4 eV on Ce) perturbation theory for the electronic permittivity, at 0 K, in its magnetic order", "program": "dft", "known_error": "In our tests on magnetic insulators, nearly all with a U, PBEsol's electronic permittivity on its own structures was typically 17% above the measured one (17 crystals, whose mean errors ran from 5 to 40%), and in CrN, where it stood in as it does here, both permittivities were about 35% above those of one measured film."}, "notes": ["The indices and the reflectance, at normal incidence, hold well below the gap and above the vibrations, and the polarisability is by Clausius and Mossotti's relation.", "Tensors have x along a and y in the plane of a and b, and a Born tensor is that of the atom at its site's listed position, with a row for each direction of the field. An element's sites are numbered in the structure's order.", "The listed frequencies are harmonic, at Γ and transverse, with each degenerate set given once, and a negative one is imaginary. Stability away from Γ wasn't calculated.", "The remaining notes are on the crystal's structure and ground state.", "A real form can lie above another if it is made at high pressure or temperature. DFT can also misrank two forms, as r²SCAN puts rutile above anatase, and hcp Co above bcc.", "In our tests on UO₂, CeO₂ and CeF₃, the gap in r²SCAN+U was about 1 to 3 eV too narrow (against the measured gaps in Chen and Kaltsoyannis, J. Phys. Chem. C 126, 11426, 2022; Lukens et al., Chemical Science, 2023; and Itoh et al., Journal of Luminescence, 2009).", "r²SCAN+U can choose the wrong magnetic order, or give one to a crystal that really has none."], "caution": "Some of these results are doubtful; see the notes after them.", "values": {"static_permittivity": null, "electronic_permittivity": 2.05, "ionic_permittivity": null, "refractive_index": 1.43, "principal_refractive_indices": [1.431, 1.431, 1.431], "birefringence": 0.0, "reflectance_below_the_gap": 0.031, "electronic_polarisability_Å3_per_formula_unit": 14.6, "static_permittivity_tensor": null, "electronic_permittivity_tensor": [[2.05, 0, 0], [0, 2.05, 0], [0, 0, 2.05]], "born_charges_e": [{"site": "Rb1", "mean": 1.26}, {"site": "Rb2", "mean": 1.2}, {"site": "Ce", "mean": 3.43}, {"site": "F", "mean": -1.18, "tensor": [[-1.9, 0, 0], [0, -0.82, 0], [0, 0, -0.82]]}], "infrared_active_frequencies_cm-1": [-70, 93, 151, 377], "permittivity_that_each_adds": null, "other_optical_frequencies_cm-1": [-104, -60, -54, 147, 377, 483], "highest_polar_longitudinal_frequency_cm-1": 441}, "structure": {"cell": {"a": 9.819}, "sites": [["Rb", "4a", 0, 0, 0], ["Rb", "8c", 0.25, 0.25, 0.25], ["Ce", "4b", 0.5, 0.5, 0.5], ["F", "24e", 0.2679, 0, 0]], "relaxed_in": "r²SCAN+U (U = 1 eV on Ce)", "starting_structure": "a calculated one from the Materials Project"}, "ground_state": {"method": "r²SCAN+U", "program": "dft", "energy_above_hull_meV_per_atom": 106, "magnetic_order": "ferromagnetic", "kind_of_order_is_decided_in_this_method": false}, "notes_on_the_results": {"notes": ["Perturbation theory here doesn't take r²SCAN with spin, so the electronic permittivity is PBEsol+U's, on the same structure. HSE06 gave no electronic permittivity. The hybrid's run starts from a semilocal one with whole bands filled, and that did not reach self-consistency, as can happen where it has no gap. So PBEsol stood in for HSE06, with a U of 4 eV on Ce. In our tests PBEsol+U's value was 8 to 34% above HSE06's in seven magnets, and 81% in one with a narrow gap, so it doesn't compare well with another crystal's in HSE06.", "The static permittivity is too unsure to count as a result. A vibration at Γ is imaginary, at 104i cm⁻¹, so in r²SCAN+U the crystal would distort, unless zero-point motion or heat holds it. The ions' response holds only at a minimum. Moving the atoms along the vibration at 104i cm⁻¹ would lower the space group to I4/m, R-3 or C2/m, or further, depending on how its components are combined. From the electrons and the real vibrations alone, the static permittivity would be 3.62. That leaves out a polar vibration that came out imaginary or at zero, so a real crystal's value may be far higher for a field along that vibration's dipole.", "The lowest optical vibration's kinetic energy is 100% F, and the highest one's 100% F.", "With so narrow a gap the electronic permittivity can be far off.", "Whether it has a gap depends on its magnetic state, since it is a metal in at least one other that was tried.", "The structure's symmetry forbids piezoelectricity.", "For comparison, the crystal was relaxed again and calculated wholly in PBEsol, with a U of 4 eV on Ce. Its volume there is 0.5% smaller. Its gap on the k-mesh is then 2.11 eV. That gives a mean electronic permittivity of 2.05 and no firm static one, with the lowest vibration at 103i cm⁻¹. That relaxation, and any run in PBEsol with phonons or Berry phases, count in this record's times, but not in its values.", "The remaining notes are on the crystal's structure and ground state.", "Another structure of this formula, one from Alexandria in space group P2_1/c, lies 80 meV per atom below the crystal.", "The magnetic order is undecided, since the lowest states are too close to rank with confidence."]}, "run_times": {"this_property": ["r²SCAN+U finite-difference Γ-point phonons with their ground state (10 atoms, 5×5×5 k-mesh, spin-polarised): 2.0 min on 16 vCPUs (AMD EPYC).", "r²SCAN+U single point with Berry-phase polarisation, 5 runs (10 atoms, 6×6×6 k-mesh, spin-polarised): 53 s to 1.8 min each on 4 vCPUs (Intel Xeon), summing to 7.8 min.", "r²SCAN+U single point with Berry-phase polarisation, 2 runs (10 atoms, 6×6×6 k-mesh, spin-polarised): 44 to 60 s each on 16 vCPUs (AMD EPYC).", "HSE06 single point (10 atoms, 4×4×4 k-mesh, spin-polarised): 77 s on 16 vCPUs (Intel Xeon).", "HSE06 DFPT permittivity and Born charges with their ground state, with its SCF unconverged, 2 runs (10 atoms, 4×4×4 k-mesh, spin-polarised): 24 s each on 32 vCPUs (Intel Xeon).", "PBEsol+U single point, 8 runs (10 atoms, spin-polarised): from 3 s (3×3×3 k-mesh, light settings) to 17 s (6×6×6 k-mesh) on 4 vCPUs (Intel Xeon), summing to 66 s.", "PBEsol+U search for the lowest filling of the orbitals, 3 runs (10 atoms, 16 k-points, spin-polarised, light settings): 3 to 5 s each on 4 vCPUs (Intel Xeon), summing to 12 s.", "PBEsol+U single point with band energies, 4 runs (10 atoms, 6×6×6 k-mesh, spin-polarised): from 16 s (bands at 12 k-points) to 18 s (bands at 21 k-points) on 4 vCPUs (Intel Xeon), summing to 68 s.", "PBEsol+U DFPT permittivity and Born charges with their ground state (10 atoms, 4×4×4 k-mesh, spin-polarised): 47 s on 4 vCPUs (AMD EPYC).", "PBEsol+U relaxation (10 atoms, 4×4×4 k-mesh, spin-polarised, 5 steps): 26 s on 4 vCPUs (Intel Xeon).", "PBEsol+U DFPT Γ-point phonons, permittivity and Born charges with their ground state (10 atoms, 4×4×4 k-mesh, spin-polarised): 59 s on 16 vCPUs (AMD EPYC).", "Together these used 2.8 vCPU-hours."]}}